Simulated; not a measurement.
{"formula": "RbInS2", "space_group": "C2/c", "property": "relaxed structure and ground state", "method": {"name": "BEEF-vdW", "program": "VASP 6.6.1", "in_general": "The crystal is relaxed with density functional theory in VASP, a plane-wave PAW code, using BEEF-vdW, a nonlocal van der Waals functional that was trained on molecules, solids and surfaces, with spin. DFT starts from a learned potential's guess (PET-MAD or PET-OMat) where that lies near the starting structure, and from the starting structure too where the guess goes far. A few collinear magnetic orders are tried wherever a moment survives, and the relaxation keeps the starting symmetry unless such an order lowers it. All this is at 0 K, for perfectly ordered crystals, without zero-point energy, spin–orbit coupling or a Hubbard U. VASP gives the energies, forces and stresses, and our own optimiser moves the atoms and the cell, with the stress corrected for the finite cutoff."}, "values": {"volume_Å3_per_atom": 31.67, "density_g_per_cm3": 3.47, "formation_energy_eV_per_atom": -1.006, "band_gap_eV": 2.13, "least_direct_gap_eV": 2.13, "magnetic_order": "none"}, "structure": {"cell": {"a": 11.353, "b": 11.353, "c": 15.981, "beta": 100.25}, "sites": [["Rb", "8f", 0.0351, 0.1875, 0.3881], ["Rb", "8f", 0.2157, 0.4381, 0.1127], ["In", "8f", 0.1015, 0.1887, 0.6605], ["In", "8f", 0.1462, 0.4363, 0.8398], ["S", "4e", 0, 0.4304, 0.25], ["S", "4e", 0, 0.9447, 0.25], ["S", "8f", 0.0462, 0.3127, 0.9366], ["S", "8f", 0.2041, 0.0629, 0.5658], ["S", "8f", 0.2428, 0.1877, 0.2496]], "relaxed_in": "BEEF-vdW", "starting_structure": "a measured one from the Crystallography Open Database", "before_relaxation": {"space_group": "C2/c", "cell": {"a": 11.065, "b": 11.064, "c": 15.58, "beta": 100.24}, "sites": [["Rb", "8f", 0.0349, 0.1875, 0.3878], ["Rb", "8f", 0.2155, 0.4381, 0.1122], ["In", "8f", 0.1018, 0.1883, 0.6598], ["In", "8f", 0.1467, 0.4367, 0.8404], ["S", "4e", 0, 0.4285, 0.25], ["S", "4e", 0, 0.9464, 0.25], ["S", "8f", 0.0467, 0.3128, 0.938], ["S", "8f", 0.2034, 0.0625, 0.5638], ["S", "8f", 0.2412, 0.1878, 0.2498]]}}, "measured": ["Measured at an unlisted temperature: a = 11.065 Å, b = 11.064 Å, c = 15.580 Å and β = 100.24° (Huang et al., Journal of Solid State Chemistry 178, 2128, 2005; COD 1535651). The relaxed volume is 8.0% larger. In the measured cell, the relaxed fractional coordinates put every atom within 0.04 Å of its measured place."], "notes_on_the_results": {"notes": ["Relaxed RbInS₂: space group C2/c, 32 atoms in the primitive cell, 31.67 Å³ per atom, 3.47 g/cm³", "Neighbours: Rb1 has 8 S (6 at 3.41 to 3.51 and 2 at 4.07 to 4.09 Å) and 2 Rb at 4.00 and 4.02 Å. Rb2 has 8 S (6 at 3.42 to 3.57 and 2 at 4.08 to 4.10 Å), 2 Rb at 4.00 and 4.02 Å and 2 In at 4.10 Å. In1 and In2 have 4 S at 2.50 to 2.51 Å [InS₄ tetrahedron]. S1, S2 and S5 have 2 In at 2.50 Å (105 to 106° apart) and 4 Rb at 3.51 to 3.57 Å. S3 and S4 have 2 In at 2.51 Å (105 to 107° apart) and 4 Rb (2 at 3.41 to 3.45 and 2 at 4.07 to 4.10 Å). The shortest In–In distance is 3.98 Å.", "Formation energy: −1.006 eV per atom, from bcc Rb (space group Im-3m), tetragonal In (space group I4/mmm) and orthorhombic S₈ (space group Fddd).", "Magnetism: no moments survive from a start with parallel spins.", "Band gap (BEEF-vdW): 2.13 eV, direct, at Γ. The valence bands are as high at a point near k = (0.13, 0.13, −0.07), to within 0.01 eV. Here k is in the reciprocal axes of the conventional cell."]}, "run_times": {"this_calculation": ["The learned potential PET-MAD, first guess at the structure, which DFT may not use (32 atoms): 13 s on 4 vCPUs (AMD EPYC).", "VASP, BEEF-vdW single point, 2 runs (32 atoms): 15 min (24 k-points) and 49 min (9 k-points, spin-polarised, light settings) on 32 vCPUs (Intel Xeon).", "The learned potential PET-OMat, finite-difference Hessian to precondition DFT's relaxation (32 atoms): 12 s on 4 vCPUs (Intel Xeon).", "VASP, BEEF-vdW relaxation (32 atoms, 9 k-points, 3 steps): 17 min on 32 vCPUs (Intel Xeon).", "VASP, BEEF-vdW single point with band energies (32 atoms, 12 k-points, bands at 72 k-points): 64 min on 32 vCPUs (AMD EPYC).", "Together these used 77 vCPU-hours."]}}